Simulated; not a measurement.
{"material": "Bi on ZnO(0001)", "family": "contacts to zinc oxide and gallium oxide", "design": {"semiconductor": "ZnO", "face": "(0001)", "contact": "Bi"}, "name": "Bi on ZnO(0001)", "semiconductor": "ZnO", "semiconductor_face": "(0001)", "contact": "Bi", "contact_structure": "arsenic type", "contact_space_group": "R-3m", "spin": "none, so any magnetic order is left out", "terminating_element": null, "segregated_element": null, "method": "Periodic cells of alternating semiconductor and contact, each with two interfaces and its own orientation of the contact, which takes the strain. The learned potential PET-MAD chose each cell's endings and arrangement. Our DFT code then relaxed all but the semiconductor's middle in r²SCAN (PAW, 480 eV). A barrier joins r²SCAN's Fermi level to the bulk's HSE06 band edges through the electrostatic potential in that middle, with spin–orbit coupling in the valence edge. It is the named face's, and the interface energy is the mean of that face's and the opposite one's. The interface energy is against the bulk semiconductor and the strained contact, whose strain energy is the learned potential's, at the chemical potentials given, which are in the middle of any range that is left free, and against the pure element for any added atoms. That with no reservoir has each cell at the potentials that favour it least, of those that the two crystals allow. A relaxation has settled once its forces are under 0.12 eV/Å and the next step promises under 0.03 eV, or once they are under 0.35 eV/Å and two steps have gained under 0.03 eV.", "check_against_measurements": {"summary": "This method failed its comparison with measurements on such contacts. Against published electron barriers of 28 contacts on ZnO and β-Ga₂O₃, it was 0.57 eV off (root mean square), and 0.28 eV too low on average. The difference between two contacts was 0.75 eV off, which is worse than the 0.25 eV of predicting none, as it makes barriers vary with the metal far more than measured ones do. Compounds and interface energies are unchecked. That comparison came before the search was made to favour stoichiometric faces, and a rerun of most of its cases was still worse than predicting none. The calculated gaps of ZnO and β-Ga₂O₃ are only 2.50 and 4.19 eV, against a measured 3.35 (as quoted in Allen's thesis, University of Canterbury, 2008) and 4.88 (as quoted by Mock et al., Physical Review B 96, 245205, 2017), so hole barriers are probably too low. So these values are this method's, and aren't known to be a real contact's.", "properties": {}}, "notes": ["with one cell, the barrier is that of the arrangement found, and another search could give a different one", "on this polar face the barrier is rough, as the potential's slope in the semiconductor's middle is followed in a straight line to the face", "every interface is clean and at 0 K; the search lets the outer 3 to 4 Å of each crystal mix, which for a reactive metal can take up most or all of the contact, as that may be only 11 Å thick", "the search is short and can miss the lowest arrangement, and the barriers have no image lowering or band bending", "the k-mesh is shifted to leave out the zone's centre, so states at a band's very edge aren't sampled; a negative barrier means that the Fermi level lies in the band, and its size is rough", "VASP supplied the band edges' small steps from the k-mesh to the true extrema, and the spin–orbit shift", "in choosing the cells, any more or less O than a stoichiometric face has was priced at whichever end of the semiconductor's range of chemical potentials favours it least", "the search could add or remove outer atoms, so the element that meets the contact needn't be the one that usually ends this face"], "caution": "Some of these results are doubtful; see the notes after them.", "electron_barrier_eV": -0.37, "hole_barrier_eV": 2.87, "hse06_band_gap_eV": 2.5, "interface_energy_J_per_m2": 1.02, "interface_energy_with_no_reservoir_J_per_m2": 1.02, "values_are": "means over the cells", "cells_without_a_result": 0, "barrier_standard_error_eV": 0.27, "barrier_standard_error_is": "from the 0.27 eV by which such a contact's cells usually scatter", "chemical_potentials_against_the_elements_eV": {"Zn": -1.64, "O": -1.64, "Bi": 0.0}, "cells": [{"contact_face": "(0001)", "contact_strains_percent": [-5.4, -5.4], "area_angstrom2": 63.6, "formula": "Bi32O63Zn63", "electron_barrier_eV": -0.37, "hole_barrier_eV": 2.87, "interface_energy_J_per_m2": 1.02, "rough_electron_barrier_at_the_opposite_face_eV": 0.63, "k_mesh": [4, 4, 1], "largest_force_eV_per_angstrom": 0.101, "relaxation_settled": true, "thickest_mixed_layer_angstrom": 0.0, "contact_atoms": 32, "contact_atoms_over_3.6_angstrom_from_the_semiconductors": 24, "structure_from_the_learned_potential": {"lattice_angstrom": [[-1.619, 8.415, 0.0], [-6.478, -5.61, 0.0], [2.829, -1.824, 43.842]], "species": ["Bi", "Bi", "Bi", "Bi", "Bi", "Bi", "Bi", "Bi", "O", "O", "O", "O", "O", "O", "O", "Zn", "Zn", "Zn", "Zn", "Zn", "Zn", "Zn", "O", "O", "O", "O", "O", "O", "O", "Zn", "Zn", "Zn", "Zn", "Zn", "Zn", "Zn", "O", "O", "O", "O", "O", "O", "O", "Zn", "Zn", "Zn", "Zn", "Zn", "Zn", "Zn", "O", "O", "O", "O", "O", "O", "O", "Zn", "Zn", "Zn", "Zn", "Zn", "Zn", "Zn", "O", "O", "O", "O", "O", "O", "O", "Zn", "Zn", "Zn", "Zn", "Zn", "Zn", "Zn", "O", "O", "O", "O", "O", "O", "O", "Zn", "Zn", "Zn", "Zn", "Zn", "Zn", "Zn", "O", "O", "O", "O", "O", "O", "O", "Zn", "Zn", "Zn", "Zn", "Zn", "Zn", "Zn", "O", "O", "O", "O", "O", "O", "O", "Zn", "Zn", "Zn", "Zn", "Zn", "Zn", "Zn", "O", "O", "O", "O", "O", "O", "Zn", "Zn", "Zn", "O", "Zn", "Zn", "Zn", "Zn", "Bi", "Bi", "Bi", "Bi", "Bi", "Bi", "Bi", "Bi", "Bi", "Bi", "Bi", "Bi", "Bi", "Bi", "Bi", "Bi", "Bi", "Bi", "Bi", "Bi", "Bi", "Bi", "Bi", "Bi"], "cartesian_positions_angstrom": [[-6.502, -2.304, -16.28], [-7.352, 1.964, -16.117], [-3.266, 0.519, -16.238], [-4.09, 4.747, -16.083], [-5.508, -2.852, -13.061], [-5.94, 0.175, -12.968], [-2.865, -0.043, -12.827], [-2.097, 2.939, -12.804], [-4.948, -2.812, -10.843], [-6.39, 0.006, -10.796], [-4.849, 2.785, -10.766], [-1.681, 2.833, -10.651], [-0.028, 0.004, -10.729], [-3.198, -0.012, -10.627], [-3.245, 5.609, -10.722], [-4.828, 4.639, -10.255], [-6.488, 1.982, -10.186], [-1.64, 4.778, -10.128], [-6.52, -3.818, -10.095], [-1.514, -1.011, -10.078], [-4.827, -1.001, -10.069], [-3.356, 1.886, -10.014], [-4.879, 4.678, -8.203], [-1.596, 4.686, -8.154], [-6.479, 1.866, -8.169], [-4.853, -0.94, -8.129], [-6.481, -3.728, -8.129], [-3.239, 1.87, -8.069], [-1.617, -0.941, -8.089], [-3.259, 5.584, -7.543], [-4.887, 2.829, -7.526], [-8.088, 2.799, -7.514], [-1.612, 2.826, -7.502], [-6.472, 0.021, -7.51], [-4.847, -2.823, -7.508], [-3.225, -0.01, -7.484], [-4.858, -2.805, -5.534], [-6.476, 0.004, -5.534], [-3.241, -0.001, -5.512], [-4.862, 2.812, -5.541], [0.003, 0.002, -5.531], [-1.618, 2.811, -5.526], [-3.241, 5.603, -5.55], [-6.48, -3.741, -4.908], [-1.622, 4.681, -4.909], [-4.863, -0.937, -4.905], [-6.475, 1.873, -4.907], [-1.615, -0.944, -4.914], [-3.244, 1.875, -4.913], [-4.856, 4.676, -4.907], [-6.478, -3.74, -2.929], [-1.619, 4.675, -2.929], [-4.858, -0.935, -2.929], [-6.478, 1.87, -2.929], [-1.619, -0.935, -2.929], [-3.239, 1.87, -2.929], [-4.858, 4.675, -2.929], [-4.858, -2.805, -2.296], [-6.478, 0.0, -2.296], [-3.239, 0.0, -2.296], [-4.858, 2.805, -2.296], [0.0, 0.0, -2.296], [-1.619, 2.805, -2.296], [-3.239, 5.61, -2.296], [-4.858, -2.805, -0.316], [-6.478, 0.0, -0.316], [-3.239, 0.0, -0.316], [-4.858, 2.805, -0.316], [0.0, 0.0, -0.316], [-1.619, 2.805, -0.316], [-3.239, 5.61, -0.316], [-6.478, -3.74, 0.316], [-1.619, 4.675, 0.316], [-4.858, -0.935, 0.316], [-6.478, 1.87, 0.316], [-1.619, -0.935, 0.316], [-3.239, 1.87, 0.316], [-4.858, 4.675, 0.316], [-6.478, -3.74, 2.296], [-1.619, 4.675, 2.296], [-4.858, -0.935, 2.296], [-6.478, 1.87, 2.296], [-1.619, -0.935, 2.296], [-3.239, 1.87, 2.296], [-4.858, 4.675, 2.296], [-4.858, -2.805, 2.929], [-6.478, 0.0, 2.929], [-3.239, 0.0, 2.929], [-4.858, 2.805, 2.929], [0.0, 0.0, 2.929], [-1.619, 2.805, 2.929], [-3.239, 5.61, 2.929], [-4.865, -2.798, 4.936], [-6.476, -0.006, 4.922], [-3.244, -0.001, 4.934], [-4.853, 2.801, 4.923], [-0.001, 0.002, 4.924], [-1.622, 2.8, 4.935], [-3.236, 5.613, 4.911], [-6.48, -3.746, 5.522], [-1.625, 4.678, 5.505], [-4.863, -0.929, 5.533], [-6.478, 1.864, 5.496], [-1.62, -0.94, 5.508], [-3.242, 1.865, 5.527], [-4.852, 4.676, 5.49], [-4.842, 4.679, 7.485], [-6.477, 1.856, 7.492], [-1.635, 4.687, 7.503], [-1.617, -0.951, 7.508], [-3.24, 1.862, 7.553], [-6.476, -3.754, 7.548], [-4.864, -0.915, 7.563], [-1.618, 2.836, 8.061], [-4.828, -2.814, 8.048], [-3.204, -0.019, 8.098], [-4.89, 2.822, 8.075], [-1.616, 8.369, 8.096], [-6.519, 0.012, 8.124], [-3.247, 5.605, 8.154], [-4.878, 2.832, 10.069], [-4.847, -2.786, 10.086], [-8.062, 2.771, 10.106], [-1.608, 2.812, 10.113], [-3.275, 5.624, 10.121], [-6.549, -0.025, 10.142], [-6.459, -3.766, 10.392], [-4.879, -0.905, 10.437], [-3.262, 1.89, 10.418], [-3.189, -0.017, 10.184], [-1.558, -0.97, 10.911], [-6.456, 1.858, 10.863], [-4.851, 4.675, 10.858], [-1.69, 4.682, 10.895], [-5.826, 1.609, 13.484], [-2.323, 4.317, 13.564], [-5.342, 4.585, 13.527], [-2.38, 7.332, 13.596], [-2.864, -1.76, 16.612], [-6.872, -0.388, 16.631], [-3.645, 2.396, 16.654], [-6.107, -4.56, 16.657], [-5.271, -2.238, 18.4], [-2.034, 0.543, 18.403], [-6.095, 1.977, 18.359], [-2.852, 4.781, 18.324], [-2.052, 7.118, 21.276], [-5.293, 4.318, 21.273], [-1.242, 2.904, 21.252], [-4.471, 0.102, 21.263], [-6.103, -4.565, 22.998], [-2.859, -1.761, 23.008], [-6.902, -0.372, 22.991], [-3.668, 2.442, 23.0], [-2.82, 4.737, 25.903], [-6.102, 1.929, 25.864], [-2.102, 0.62, 25.987], [-5.346, -2.183, 25.981]]}, "structure_relaxed_in_r2scan": {"lattice_angstrom": [[-1.619, 8.415, 0.0], [-6.478, -5.61, 0.0], [2.889, -1.767, 43.824]], "species": ["Bi", "Bi", "Bi", "Bi", "Bi", "Bi", "Bi", "Bi", "O", "O", "O", "O", "O", "O", "O", "Zn", "Zn", "Zn", "Zn", "Zn", "Zn", "Zn", "O", "O", "O", "O", "O", "O", "O", "Zn", "Zn", "Zn", "Zn", "Zn", "Zn", "Zn", "O", "O", "O", "O", "O", "O", "O", "Zn", "Zn", "Zn", "Zn", "Zn", "Zn", "Zn", "O", "O", "O", "O", "O", "O", "O", "Zn", "Zn", "Zn", "Zn", "Zn", "Zn", "Zn", "O", "O", "O", "O", "O", "O", "O", "Zn", "Zn", "Zn", "Zn", "Zn", "Zn", "Zn", "O", "O", "O", "O", "O", "O", "O", "Zn", "Zn", "Zn", "Zn", "Zn", "Zn", "Zn", "O", "O", "O", "O", "O", "O", "O", "Zn", "Zn", "Zn", "Zn", "Zn", "Zn", "Zn", "O", "O", "O", "O", "O", "O", "O", "Zn", "Zn", "Zn", "Zn", "Zn", "Zn", "Zn", "O", "O", "O", "O", "O", "O", "Zn", "Zn", "Zn", "O", "Zn", "Zn", "Zn", "Zn", "Bi", "Bi", "Bi", "Bi", "Bi", "Bi", "Bi", "Bi", "Bi", "Bi", "Bi", "Bi", "Bi", "Bi", "Bi", "Bi", "Bi", "Bi", "Bi", "Bi", "Bi", "Bi", "Bi", "Bi"], "cartesian_positions_angstrom": [[-6.544, -2.248, -16.234], [-7.36, 2.017, -16.067], [-3.315, 0.594, -16.192], [-4.106, 4.814, -16.024], [-5.41, -2.901, -13.035], [-5.959, 0.12, -12.99], [-2.872, -0.069, -12.861], [-2.007, 2.89, -12.865], [-4.947, -2.809, -10.823], [-6.387, -0.002, -10.82], [-4.849, 2.784, -10.756], [-1.678, 2.825, -10.701], [-0.026, 0.008, -10.711], [-3.2, -0.013, -10.659], [-3.248, 5.609, -10.706], [-4.827, 4.637, -10.251], [-6.486, 1.977, -10.189], [-1.64, 4.77, -10.141], [-6.529, -3.814, -10.078], [-1.52, -1.007, -10.08], [-4.823, -0.987, -10.054], [-3.348, 1.882, -10.022], [-4.881, 4.677, -8.194], [-1.595, 4.681, -8.161], [-6.48, 1.861, -8.165], [-4.853, -0.939, -8.117], [-6.485, -3.727, -8.115], [-3.238, 1.87, -8.072], [-1.62, -0.939, -8.086], [-3.257, 5.584, -7.553], [-4.886, 2.826, -7.533], [-8.087, 2.797, -7.519], [-1.616, 2.828, -7.498], [-6.476, 0.018, -7.509], [-4.846, -2.822, -7.505], [-3.224, -0.007, -7.481], [-4.858, -2.806, -5.527], [-6.477, 0.002, -5.53], [-3.24, -0.002, -5.506], [-4.863, 2.81, -5.541], [0.003, 0.0, -5.53], [-1.619, 2.811, -5.52], [-3.24, 5.601, -5.553], [-6.479, -3.742, -4.911], [-1.622, 4.683, -4.911], [-4.862, -0.938, -4.908], [-6.475, 1.874, -4.911], [-1.614, -0.946, -4.919], [-3.244, 1.876, -4.915], [-4.854, 4.675, -4.912], [-6.478, -3.74, -2.929], [-1.619, 4.675, -2.929], [-4.858, -0.935, -2.929], [-6.478, 1.87, -2.929], [-1.619, -0.935, -2.929], [-3.239, 1.87, -2.929], [-4.858, 4.675, -2.929], [-4.858, -2.805, -2.296], [-6.478, 0.0, -2.296], [-3.239, 0.0, -2.296], [-4.858, 2.805, -2.296], [0.0, 0.0, -2.296], [-1.619, 2.805, -2.296], [-3.239, 5.61, -2.296], [-4.858, -2.805, -0.316], [-6.478, 0.0, -0.316], [-3.239, 0.0, -0.316], [-4.858, 2.805, -0.316], [0.0, 0.0, -0.316], [-1.619, 2.805, -0.316], [-3.239, 5.61, -0.316], [-6.478, -3.74, 0.316], [-1.619, 4.675, 0.316], [-4.858, -0.935, 0.316], [-6.478, 1.87, 0.316], [-1.619, -0.935, 0.316], [-3.239, 1.87, 0.316], [-4.858, 4.675, 0.316], [-6.478, -3.74, 2.296], [-1.619, 4.675, 2.296], [-4.858, -0.935, 2.296], [-6.478, 1.87, 2.296], [-1.619, -0.935, 2.296], [-3.239, 1.87, 2.296], [-4.858, 4.675, 2.296], [-4.858, -2.805, 2.929], [-6.478, 0.0, 2.929], [-3.239, 0.0, 2.929], [-4.858, 2.805, 2.929], [0.0, 0.0, 2.929], [-1.619, 2.805, 2.929], [-3.239, 5.61, 2.929], [-4.867, -2.797, 4.919], [-6.476, -0.008, 4.907], [-3.244, -0.001, 4.916], [-4.852, 2.8, 4.909], [-0.002, 0.002, 4.908], [-1.623, 2.797, 4.918], [-3.236, 5.614, 4.896], [-6.479, -3.745, 5.538], [-1.625, 4.676, 5.514], [-4.861, -0.927, 5.551], [-6.479, 1.865, 5.507], [-1.621, -0.938, 5.522], [-3.24, 1.864, 5.544], [-4.853, 4.678, 5.498], [-4.848, 4.682, 7.47], [-6.48, 1.856, 7.481], [-1.64, 4.683, 7.489], [-1.62, -0.951, 7.499], [-3.24, 1.859, 7.543], [-6.477, -3.756, 7.538], [-4.86, -0.911, 7.554], [-1.62, 2.837, 8.098], [-4.829, -2.81, 8.077], [-3.199, -0.018, 8.144], [-4.891, 2.824, 8.094], [-1.618, 8.363, 8.13], [-6.525, 0.01, 8.144], [-3.25, 5.604, 8.182], [-4.882, 2.845, 10.06], [-4.858, -2.776, 10.086], [-8.06, 2.758, 10.114], [-1.616, 2.795, 10.118], [-3.279, 5.62, 10.126], [-6.561, -0.033, 10.128], [-6.457, -3.777, 10.414], [-4.887, -0.891, 10.481], [-3.283, 1.896, 10.482], [-3.191, -0.015, 10.198], [-1.551, -0.981, 10.969], [-6.44, 1.85, 10.89], [-4.865, 4.69, 10.892], [-1.698, 4.675, 10.932], [-5.849, 1.565, 13.516], [-2.279, 4.312, 13.601], [-5.323, 4.568, 13.569], [-2.442, 7.344, 13.657], [-2.872, -1.803, 16.595], [-6.889, -0.412, 16.611], [-3.665, 2.35, 16.606], [-6.099, -4.597, 16.636], [-5.288, -2.261, 18.387], [-2.04, 0.514, 18.368], [-6.1, 1.947, 18.349], [-2.872, 4.73, 18.296], [-2.033, 7.111, 21.28], [-5.279, 4.327, 21.263], [-1.239, 2.881, 21.256], [-4.472, 0.097, 21.278], [-6.076, -4.565, 22.993], [-2.844, -1.754, 23.003], [-6.901, -0.391, 22.991], [-3.676, 2.451, 22.994], [-2.79, 4.842, 25.96], [-6.074, 2.017, 25.912], [-2.071, 0.749, 26.016], [-5.313, -2.073, 26.016]]}}], "notes_on_the_results": {"notes": ["at electron barriers under 0.37 eV the Fermi level is inside r²SCAN's own conduction band, whose electrons may hold the barrier up"]}, "run_times": ["structure search with the learned potential PET-MAD (158 atoms): 583 s on 16 vCPUs (AMD EPYC).", "r²SCAN relaxation in our DFT code (158 atoms): 164 s on 16 vCPUs (AMD EPYC).", "r²SCAN single point in our DFT code (158 atoms): 978 s on 16 vCPUs (AMD EPYC)."]}